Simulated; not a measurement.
{"formula": "SrTiF6", "space_group": "Fm-3m", "property": "relaxed structure and formation energy", "method": {"name": "r²SCAN", "program": "dft", "known_error": "On oxides and halides in our tests, it missed measured formation enthalpies by 0.07 eV per atom and volumes by 1% on average. Its competing phases and elements may have used any of our builds. Put on one zero, their energies agreed within 0.13 meV per atom in nine of ten, but about one magnetic run in fifty ended in another state."}, "notes": ["A learned potential took the relaxation's first steps, and DFT finished it. No distortion of lower symmetry was looked for, except any that an order of spins or orbitals brings, so the crystal may be unstable against one.", "The hull is built from a list of measured and predicted phases of these elements, in the same method. Most of those were relaxed by a learned potential and then loosely by DFT, which in a few left the potential's cell as it was.", "In our tests the cohesive energies of 22 transition metals missed by 0.4 eV per atom on average, and a compound carries its elements' errors in proportion.", "The formation energy is relative to fcc Sr (ferromagnetic in r²SCAN, unlike the real metal; the moments lower that metal by about 8 meV per Sr atom), ω-Ti (lower in r²SCAN than its usual form) and F₂ molecules.", "The gap of a halide in r²SCAN is typically 25 to 35% too narrow, by our tests."], "values": {"formation_energy_eV_per_atom": -3.913, "energy_above_hull_meV_per_atom": 14, "cohesive_energy_eV_per_atom": 5.38, "band_gap_eV": 5.49, "gap_is_direct": true, "least_direct_gap_eV": 5.49, "density_g_per_cm3": 2.63, "volume_Å3_per_atom": 19.68, "magnetic_order": "none", "dimensions_of_bonding": 3, "is_polar": false, "nearest_neighbours_Å": {"Ti–F": 1.87, "Sr–F": 2.41}, "neighbours": {"Sr": "6 F at 2.41 Å [SrF₆ octahedron]", "Ti": "6 F at 1.87 Å [TiF₆ octahedron]", "F": "1 Ti at 1.87 Å and 1 Sr at 2.41 Å"}, "lowest_mixture_of_other_formulas": [{"formula": "TiF4", "space_group": "Pnma", "share_of_atoms": 0.625, "formation_energy_eV_per_atom": -3.623, "structure_is_from": "the Materials Project"}, {"formula": "SrF2", "space_group": "Fm-3m", "share_of_atoms": 0.375, "formation_energy_eV_per_atom": -4.24, "structure_is_from": "the Materials Project"}], "energy_above_that_mixture_meV_per_atom": -58}, "structure": {"cell": {"a": 8.571}, "sites": [["Sr", "4a", 0, 0, 0], ["Ti", "4b", 0.5, 0.5, 0.5], ["F", "24e", 0.2817, 0, 0]], "relaxed_in": "r²SCAN", "before_relaxation": {"source": "a calculated one, made by putting other elements into a structure from the Materials Project or the Crystallography Open Database and relaxing it with the learned potential PET-OMat", "space_group": "Fm-3m", "cell": {"a": 8.652}, "sites": [["Sr", "4a", 0, 0, 0], ["Ti", "4b", 0.5, 0.5, 0.5], ["F", "24e", 0.2814, 0, 0]]}}, "notes_on_the_results": {"notes": ["Through its 6 F, Sr shares corners with 6 Ti. Through its 6 F, Ti shares corners with 6 Sr.", "The crystal lies 14 meV per atom above another structure of this formula, one built by analogy with a form of BaTiF₆, in space group R-3m. That structure has a formation energy of −3.926 eV per atom and 12.9 Å³ per atom, and is listed with 8 atoms in its primitive cell. On its own mesh of k-points, that structure's gap is 4.9 eV in r²SCAN.", "The relaxed crystal is itself among the listed phases, one built by analogy with a form of CaTiF₆.", "No moments survive from a start with parallel spins.", "The band gap is direct, at Γ."]}, "run_times": {"relaxation_and_ground_state": ["r²SCAN single point, 2 runs (8 atoms): 5 s (6×6×6 k-mesh) and 7 s (4×4×4 k-mesh, spin-polarised) on 4 vCPUs (AMD EPYC).", "r²SCAN relaxation (8 atoms, 4×4×4 k-mesh, 4 steps): 11 s on 4 vCPUs (AMD EPYC).", "r²SCAN single point with band energies, 2 runs (8 atoms, 4×4×4 k-mesh): 4 s (bands at 2 k-points) and 9 s (bands at 32 k-points) on 4 vCPUs (AMD EPYC).", "Together these used 2.4 vCPU-minutes."]}}